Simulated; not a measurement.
{"formula": "LiNb3O8", "space_group": "Cmcm", "property": "point defect", "of": {"defect": "W on Nb's site", "site": ["Nb", "8f", 0, 0.1274, 0.5562]}, "method": {"name": "r²SCAN supercell at one k-point, searched from several starting structures in PBEsol, relaxed in VASP, given its energies by single points in our DFT code, corrected for its size, and set against HSE06's band edges", "program": "VASP 6.6.1 for the supercells' structures, with our DFT code for their energies, our DFT code for the band edges and the permittivity, and pydefect 0.10.1 for the correction", "known_error": "Twenty donors' levels were 0.15 eV from measured ones on average, but the seven deeper than 0.1 eV were 0.4 off and the worst 1.4; formation energies were 0.5 eV off for Schottky and Frenkel pairs, nearly all in halides, and a like calculation of neutral oxygen vacancies was 0.8 eV off. All those tests but the oxygen vacancies' had VASP's energies for the supercells, and not our DFT code's. The cells weren't relaxed again in our DFT code, which would usually change the energies only slightly. A capture's relaxation and emission peak are more sensitive to that."}, "notes": ["Charges from +1 to −1 were calculated, in a supercell of 72 atoms whose images lie 9.6 Å apart. There, at one mean-value k-point, away from Γ, VASP relaxed eleven defect structures with PBEsol, and then, with r²SCAN, the best at each charge that the defect held. A relaxation stops, often at its first step in the second functional, once it is predicted to gain under 4 meV more in the first or 8 meV in the second, and that gain is counted. One that runs out of steps may have up to 50 meV left. The size correction (after Kumagai and Oba) uses a static permittivity of 7 to 22 by axis. Of two sites it is on the one that is lowest at a charge of +1, by 0.20 eV in PBEsol. Its other charges were started only there, and on another site its levels may differ.", "Only the nearest neighbours are listed, so longer bonds may be left out. In such a compound of Nb, HSE06's gap may be too wide as well as too narrow, and the levels' depths err with it. The edges' error also passes into the formation energies of charged states, and of those with a shallow or localised carrier.", "Spin–orbit coupling is left out, though it is strong in the 5d shell of W, so any level or spin that involves that shell is less sure.", "The remaining notes are on the crystal's structure and ground state.", "In a wide-gap oxide of Ti, V, Nb, Ta, Mo or W, the gap in r²SCAN is typically 0 to 15% below the measured edge of absorption, by our tests."], "caution": "Some of these results are doubtful; see the notes after them.", "values": {"host_band_gap_eV": 4.15, "stable_charges": [1, 0], "further_charges_may_be_stable": true, "transition_levels": [{"charges": "+1/0", "above_valence_band_eV": 3.54, "below_conduction_band_eV": 0.6, "kind": "electron localised at the defect"}], "formation_energy_with_fermi_level_at_valence_band_top_eV": {"+1": -3.31, "0": 0.24}, "formation_energy_with_fermi_level_in_mid_gap_eV": -1.23, "growth_for_these_energies": {"favours_the_defect": "most", "chemical_potentials_from_elements_at_0_K_eV": {"W": 0.0, "Nb": -2.08}, "in_equilibrium_with": ["the phases into which the crystal would decompose, in its place", "solid Nb₂O₅ from the Materials Project", "solid Nb₉WO₂₅ (structure by analogy)"]}, "unpaired_electrons": {"+1": 0, "0": 1}, "capture_of_a_carrier": {"charge_before": 0, "captures": "hole", "zero_phonon_line_eV": 3.54, "relaxation_energy_eV": 0.66, "mean_phonon_energy_meV": 91, "huang_rhys_factor": 7.2, "classical_barrier_to_nonradiative_capture_eV": 3.18, "emission_peak_if_radiative_eV": 2.89, "emission_width_at_300_K_eV": 0.59}}, "structure": {"cell": {"a": 3.804, "b": 20.675, "c": 8.832}, "sites": [["Li", "4c", 0, 0.0139, 0.25], ["Nb", "4c", 0, 0.2596, 0.25], ["Nb", "8f", 0, 0.1274, 0.5562], ["O", "4c", 0, 0.788, 0.25], ["O", "4c", 0, 0.9208, 0.25], ["O", "8f", 0, 0.0645, 0.0746], ["O", "8f", 0, 0.2039, 0.0919], ["O", "8f", 0, 0.3469, 0.0909]], "relaxed_in": "r²SCAN", "starting_structure": "a guess, made by putting other elements into another crystal's structure, and relaxing or resizing it with learned potentials"}, "ground_state": {"method": "r²SCAN", "program": "our DFT code", "energy_above_hull_meV_per_atom": 36, "magnetic_order": "none"}, "notes_on_the_results": {"notes": ["Aligned by the mean electrostatic potential, HSE06's valence-band top lies 0.70 eV below r²SCAN's, and its conduction-band bottom 0.36 eV above r²SCAN's, whose gap is 3.09 eV with the supercell's settings. Unless it is said below, a deep level stays put while those edges move, so its depth changes by that edge's shift.", "The formation energies and levels are from single points in our DFT code with r²SCAN, at the same k-point, on the structures that VASP relaxed: the perfect cell's and the defect's at charges of +1, 0 and −1, and also as the trapped electron distorts it. The elements' energies are our DFT code's too, as the chemical potentials are. The structures, the spins, the orbitals that decide which states count and the relaxation that follows a capture are VASP's. So are r²SCAN's own gap and band edges above, and the energy by which the perfect crystal traps a carrier, which therefore compares only roughly with the energies here.", "At the level (+1/0) the electron is localised on a single W (one with 6 O neighbours). Its energy is taken from the orbital that it fills, in the distorted cell with that orbital empty, since r²SCAN would spread it out, and moves with the conduction-band bottom from r²SCAN to HSE06. It isn't known whether the defect can turn negative, since no starting structure put a second electron into the first one's distortion.", "At a charge of +1, it has 5 O at 1.72 to 1.98 Å, where Nb had 5 O at 1.74 to 2.05 Å. At a charge of 0 the defect has the localised electron. 50% of its orbital is on one W, with 17% in all on two Nb nearby. The W's 6 bonds to O, of 1.72 to 2.32 Å, change by between −0.02 and +0.06 Å.", "These energies put the crystal 22 meV per atom above its competing phases of other formulas, which is within the functional's error, so it is taken as level with them, which narrows the chemical potentials' range or fixes them.", "At a charge of 0 the defect can capture a hole from the valence-band top, which frees 3.54 eV. The atoms then move, by 1.2 amu^½ Å in mass-weighted distance, and give 0.66 eV to phonons, so the emission peaks at 2.89 eV. Of that relaxation, 0.36 eV is the correction for the cell's size, mostly for the ions' polarisation beyond it. The motion and its forces are only those within the cell. By the forces that set off that motion, the phonons' mean energy is 91 meV, and so the Huang–Rhys factor is 7.2. That makes the band 0.58 eV wide at half its height in the cold, and 0.59 eV at 300 K. The two states' parabolas cross 3.2 eV up, which is the classical barrier to capture without light. Any error in HSE06's gap passes into these energies. Stiff modes rule the phonons' mean energy, so the Huang–Rhys factor is a lower bound. This isn't the light of a transition within W's own d or f shells, which wasn't calculated. The hole is taken from its band's edge, though by this method it first traps itself in this crystal, by 0.77 eV, which would lower the zero-phonon line by as much. In our tests in GaN, this method's emission peaks were 0.15 to 0.9 eV too low.", "Where W has a partly filled d or f shell, its levels are less sure, since r²SCAN misplaces such a shell. At a charge of −1 the extra electrons spread widely from each of the search's usual starting structures that settled in PBEsol, whose conduction band lies too low. So four distorted starting structures were relaxed again at a k-point where that band lies 0.33 eV higher. None gave a settled structure with those electrons localised in the gap. A DX centre isn't ruled out.", "O₂ is taken as no richer than at 1000 K and 1 bar, and all else is at 0 K. With the Fermi level less than 3.31 eV above the valence-band top its energy is below zero, so it would form until it had pushed the Fermi level back.", "The remaining notes are on the crystal's structure and ground state.", "The crystal lies 36 meV per atom above another structure of this formula, a measured one (COD 9015591) in space group P2_1/c."]}, "run_times": {"this_property": ["Our DFT code, r²SCAN single point (24 atoms, 36 k-points): 11 s on 4 vCPUs (AMD EPYC).", "Our DFT code, HSE06 single point with band energies (24 atoms, 36 k-points, bands at 1 k-point): 84 s on 16 vCPUs (AMD EPYC).", "Our DFT code, r²SCAN single point with band energies (24 atoms, 80 k-points, bands at 4 k-points): 22 s on 4 vCPUs (AMD EPYC).", "Our DFT code, r²SCAN DFPT Γ-point phonons, permittivity and Born charges with their ground state (24 atoms, 36 k-points, further k-points of its own for the field's response): 49 s on 16 vCPUs (AMD EPYC).", "pydefect, finite-size charge corrections, 18 runs: 2 to 4 s each on 4 vCPUs, summing to 43 s.", "Our DFT code, r²SCAN single point, 5 runs (72 atoms, 1 k-point): from 12 s to 49 s (spin-polarised) on 4 vCPUs (Intel Xeon), summing to 2.4 min.", "Our DFT code, r²SCAN single point with band energies (24 atoms, 80 k-points, bands at 13 k-points): 28 s on 4 vCPUs (Intel Xeon).", "Its runs, timed or not, include those on the perfect crystal, and any on an element, but not those behind its hull of competing phases."]}}